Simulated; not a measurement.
{"formula": "Hf5Mn4In", "space_group": "P4/mmm", "property": "Bader charges", "method": {"name": "r²SCAN, with Bader's analysis of the density", "program": "our DFT code", "known_error": "In our tests on over 100 crystals, our DFT code's and VASP's mean charges of an element differed by 0.01 e in the median, and by about 0.3 e at most, in perchlorates, where our DFT code's match a calculation with all the electrons."}, "notes": ["Sites are numbered by element in the order of the structure's list, and are given only where an element's atoms differ by 0.05 e or more.", "A Bader charge is not an oxidation state: in a salt it's usually smaller, and in an alloy it also counts how the atoms share the space.", "Our own script averages the atoms' charges, and gives any maximum of the density on a bond between two like atoms of a non-metal or metalloid to those atoms.", "Electrons between the atoms, as in an electride, count as an atom's unless the density has a maximum there.", "The values leave out spin–orbit coupling.", "The remaining notes are on the crystal's structure and ground state.", "r²SCAN can give a metal moments that are too large, or that the real one lacks, and can choose the wrong order.", "r²SCAN's large moments on Mn made several metals' volumes over 5% too large in our tests."], "caution": "The crystal's structure or ground state is in some doubt; see the notes after the results.", "structure": {"cell": {"a": 3.197, "c": 17.42}, "sites": [["Hf", "1a", 0, 0, 0], ["Hf", "2g", 0, 0, 0.2053], ["Hf", "2g", 0, 0, 0.379], ["Mn", "2h", 0.5, 0.5, 0.1045], ["Mn", "2h", 0.5, 0.5, 0.2965], ["In", "1d", 0.5, 0.5, 0.5]], "relaxed_in": "r²SCAN", "starting_structure": "a calculated one from the Alexandria database"}, "values": {"mean_charges_e": {"Hf": 1.0, "Mn": -1.04, "In": -0.85}, "charges_of_unlike_sites_e": {"Hf1": 0.87, "Hf2": 1.05, "Hf3": 1.01, "Mn1": -0.84, "Mn2": -1.23}, "mean_basin_volumes_Å3": {"Hf": 16.1, "Mn": 18.3, "In": 24.4}}, "ground_state": {"method": "r²SCAN", "program": "our DFT code", "energy_above_hull_meV_per_atom": 125, "magnetic_order": "antiferromagnetic", "kind_of_order_is_decided_in_this_method": false}, "notes_on_the_results": {"notes": ["The remaining notes are on the crystal's structure and ground state.", "The magnetic order is undecided, since the lowest states are too close to rank with confidence."]}, "run_times": {"this_property": ["Our DFT code, r²SCAN single point with Bader charges (20 atoms, 256 k-points, spin-polarised): 81 s on 16 vCPUs (Intel Xeon)."]}}